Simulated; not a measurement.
{"formula": "Al2O3", "space_group": "P2_1/c", "property": "band gap", "method": {"name": "HSE06, without phonons or spin–orbit coupling, but for the values that name the coupling", "program": "dft"}, "notes": ["Coordinates of k are in the reciprocal axes of the conventional cell."], "structure": {"cell": {"a": 3.157, "b": 12.043, "c": 5.207, "beta": 105.53}, "sites": [["Al", "4e", 0.0793, 0.166, 0.1564], ["Al", "4e", 0.3185, 0.067, 0.6767], ["O", "4e", 0.094, 0.1943, 0.5038], ["O", "4e", 0.1728, 0.0078, 0.3095], ["O", "4e", 0.4828, 0.6266, 0.4957]], "relaxed_in": "r²SCAN", "starting_structure": "a calculated one from the Alexandria database"}, "values": {"band_gap_eV": 6.21, "gap_type": "direct", "valence_top_at": "Γ", "conduction_bottom_at": "Γ", "least_direct_gap_eV": 6.21, "band_gap_with_spin_orbit_eV": 6.21}, "measured": ["Measured on Al2O3 (phase not stated): band gap 8.8 eV.", "Measured on Al2O3 (sapphire, R-3c): band gap 9.0 eV (300 K).", "Measured on Al2O3 (R-3c): band gap 8.8 eV.", "Measured on Al2O3 (α (sapphire), R-3c): band gap 8.8 eV."], "ground_state": {"method": "r²SCAN", "program": "dft", "energy_above_hull_meV_per_atom": 93, "band_gap_eV": 5.18, "magnetic_order": "none"}, "notes_on_the_results": {"notes": ["The valence bands are as high at a point near k = (0.1, 0, 0.43), to within 0.01 eV.", "Spin–orbit coupling doesn't change the gap in r²SCAN on this structure, and so is taken not to change HSE06's.", "The remaining notes are on the crystal's structure and ground state.", "The crystal lies 93 meV per atom above another structure of this formula, a measured one (COD 2300448) in space group R-3c."], "on_the_method": {"known_error": "In our tests on 19 crystals other than halides to which it gave over 6 eV, HSE06 missed the measured gap, mostly an edge of absorption, by 0.65 eV on average, and was usually too narrow."}}, "run_times": {"this_property": ["HSE06 single point with band energies (20 atoms, 24 k-points, bands at 5 k-points): 11 s on 16 vCPUs (AMD EPYC).", "r²SCAN+SOC single point with band energies (20 atoms, 48 k-points, with a search for the band edges over many further k-points): 9 s on 16 vCPUs (AMD EPYC).", "Together these used 5.3 vCPU-minutes.", "Of these, the runs added for a study of the band edges with spin–orbit coupling (methods run: r²SCAN+SOC) used 2.4 vCPU-minutes.", "A calculation may also rest on runs that weren't added for it."]}}